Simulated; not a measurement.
{"formula": "TmAs", "space_group": "Fm-3m", "property": "vacancy", "of": {"defect": "Tm vacancy", "charge": 0}, "method": {"name": "r²SCAN supercell, relaxed in a fixed cell", "program": "our DFT code", "known_error": "In 25 pure metals the vacancy's energy was 0.3 eV from the measured one on average and up to 1.1 eV off; no alloy or metallic compound was checked, and of magnetic compounds only two oxides, whose O vacancies were 0.3 and 0.9 eV too high."}, "notes": ["It is in a supercell of 54 atoms that repeats every 12.1 Å.", "Its cell was run without spin, so no moment was looked for. The defect shifts the Fermi level of so small a cell, so the energy can lie 0.5 eV above a lone defect's.", "The 4f electrons of Tm are held in the core, so their moments are left out, and their number can't change beside a vacancy.", "In the compound the chemical potential of Tm is at most its element's, and wherever it is lower, the vacancy costs less by as much.", "The remaining notes are on the crystal's structure and ground state.", "Tm is calculated as trivalent, with its 4f electrons held in the core, so their moment and levels are left out. Its PAW file is pslibrary's, regenerated with an added f projector that was set by agreement with VASP."], "caution": "Some of these results are doubtful; see the notes after them.", "values": {"formation_energy_with_its_atom_put_in_its_element_eV": 6.57, "the_same_with_no_atom_moved_eV": 6.73, "element_as": "hcp Tm (space group P6_3/mmc, with weak ferromagnetic 5d moments in r²SCAN; another order or stacking of that metal may lie slightly lower)", "change_of_net_moment_without_4f_moments_muB": null}, "structure": {"cell": {"a": 5.719}, "sites": [["Tm", "4a", 0, 0, 0], ["As", "4b", 0.5, 0.5, 0.5]], "relaxed_in": "r²SCAN", "starting_structure": "a measured one from the Crystallography Open Database"}, "ground_state": {"method": "r²SCAN", "program": "our DFT code", "energy_above_hull_meV_per_atom": 0, "magnetic_order_without_4f_moments": "none"}, "notes_on_the_results": {"notes": ["The energy with no atom moved is rough, since it adds the gain by relaxing as found on the relaxation's coarser k-points.", "Relaxing moves the nearest atoms: 6 As by 0.03 Å outwards.", "The final run's finer k-points lowered the vacancy's energy by 0.22 eV, which is included. A learned potential (PET-OMat) gave DFT its first guess, and found no other low minimum by pushing the atoms around this vacancy.", "The remaining notes are on the crystal's structure and ground state.", "In r²SCAN the crystal came out without moments, but a metal with much Tm can have a lower state with weak 5d moments, as the element has. The crystal's height above the hull, if any, would then be slightly too high."]}, "run_times": {"this_property": ["The learned potential PET-OMat, relaxations of a supercell with a vacancy (53 atoms, 1 defect position): 23 s on 16 vCPUs (AMD EPYC).", "Our DFT code, r²SCAN relaxation in a fixed cell, 2 runs (16 k-points): 15 s (53 atoms, 5 steps) and 15 s (54 atoms, 4 steps) on 16 vCPUs (AMD EPYC).", "Our DFT code, r²SCAN single point, 3 runs: from 3 s (2 atoms, 432 k-points) to 31 s (53 atoms, 16 k-points) on 4 vCPUs (AMD EPYC), summing to 38 s.", "Our DFT code, r²SCAN single point (53 atoms, 5×5×5 k-mesh): 27 s on 16 vCPUs (AMD EPYC).", "Together these used 24 vCPU-minutes.", "Its runs, timed or not, include those on the perfect crystal, but not any shared ones behind its element's energy."]}}